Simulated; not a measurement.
{"fragment": "CHOH", "formula": "CH2O", "covered_by": "chd*, 2 in the cell, or 1.3 a nm²", "abbreviations": {"chd": "1,3-cyclohexadiene, C6H8"}, "face": "Ru(0001)", "about": "Part of a network of reactions for the thermal atomic layer deposition of Ru on itself. The slab was cut from the crystal at rev-vdW-DF2's lattice (a = 2.711, c = 4.276 Å), and is 6.4 Å thick, with its lowest 50% of atoms held. In rev-vdW-DF2's tests of this slab with Cl, CO and an adatom, a finer k-mesh than the energies' moved an energy of adsorption by up to 0.01 eV (0.5%), a wider cell (where the site was the same) by 0.01 eV (0.6%), and more held layers by 0.07 eV (3.3%), where the percentages are of those energies' mean size.", "method": "Plane-wave PAW DFT in our DFT code. rev-vdW-DF2 made the structures and vibrations, from starts that learned potentials proposed, and r²SCAN+rVV10, optB88-vdW and RPBE are single points on those structures. optB88-vdW is close kin to rev-vdW-DF2, so their agreement shows little. RPBE has no dispersion, so it binds large fragments too weakly, to the slab and to each other. A star marks what is adsorbed. Energies are electronic, with no zero-point energy unless they say so. PET-MAD ran with D3 dispersion. The slab is Ru100, with its lowest 50 atoms held, in a cell of 1.59 nm² by 22.5 Å, with a dipole correction. Its k-mesh is 2×2 shifted for structures and 3×3 shifted for energies, which are extrapolated from a Gaussian smearing of 0.2 eV. Each energy had a search for lower electronic states. rev-vdW-DF2's also tested for a magnet, and the other methods have spin only where it found one. In a bond or a structure the slab's atoms are marked (s) and the layer's (l), and z is from the slab's highest atom under the layer alone. Atoms count as bonded within 1.22 times the sum of their covalent radii plus 0.1 Å, and hollows of different stacking aren't told apart. Wavenumbers are with the slab held still, so by the reduced mass the stretch of a bond to one of its atoms is too low, by up to about half where that atom is much the lighter. The layer is held still too, so the stretch of a heavy atom's bond to one of its light atoms can be several times too low. The layer's copies are spectators, and whatever the equation names is added to them. Every structure has that same count, which stay whole on the slab but are arranged anew, and its energy is taken against the layer alone, as its own search arranged it, which needn't be the lowest way. What is added can squeeze the spectators into the rest of a small cell, which can cost more than on a wide face at this coverage. Only a metal atom that is added, bare or in a complex, may bond to spectators, and not if one of its ligands is their like. Any other bond to one counts as another species, and so as another step. Whether such a layer would form, or last at a process's temperature, isn't tested here.", "the_layer_alone_in_rev-vdW-DF2": {"copies_by_their_bonds": {"C to 1 Ru (×3); C to 2 Ru; H to 1 Ru": 2}}, "known_errors": ["Against 9 binding energies of H, O and small molecules on Ru, Rh and Ir, derived from measurements, the mean absolute error was 0.33 eV (29% of the mean size) in rev-vdW-DF2, 0.49 (43%) in r²SCAN+rVV10, 0.33 (29%) in optB88-vdW and 0.29 (25%) in RPBE. In rev-vdW-DF2, all of them were too strong. RPBE's error is mostly that of NH₃ and two alkanes, which it binds too weakly or not at all. In rev-vdW-DF2, 7 differences between them of over 0.2 eV (0.61 on average) were 25% off, and 100% had the right sign. So rev-vdW-DF2 missed our pass mark (0.2 eV and 25%, with differences under 50% off and 85% right in sign). Trends between faces are barely tested. No measured case had a halogen, a precursor or a large ligand, or was on Mo or a compound.", "That check is of clean faces. Among spectators only two values were checked, water's binding among O on Ru and CO's barrier to burning among O on Rh (with 0.44 of a layer, against the measured 0.5), and the mean absolute error was 0.18 eV (20% of the mean size) in rev-vdW-DF2, 0.33 (37%) in r²SCAN+rVV10, 0.18 (21%) in optB88-vdW and 0.27 (30%) in RPBE. These are too few for a pass.", "A lower arrangement may exist. A fragment that is no step's reactant has seldom had such a start.", "Of 161 random states and tops on covered faces, a search twice as long from another seed found one lower by over 0.1 eV for 29 (18%), by 1.12 eV at most, and only a higher one for 25. It found one for 1 of the 2 that had none.", "In 14 random cases with no spin in the narrower cells, VASP's r²SCAN+rVV10 gave the saddles' heights over their two ends within 0.008 eV of this program's on average (1.0% of their mean size), and 0.04 eV at worst."], "search": "The learned potential PET-MAD relaxed 73 starts, and then 32 changes to the lowest. Some were set aside, as it broke up (5 starts). Another learned potential relaxed the lowest again. DFT relaxed 4 of the proposed structures.", "reaction": "CH4(g) + H2O(g) → CHOH* + 2 H2(g)", "its_energy_eV": {"covered": {"rev-vdW-DF2": 1.16, "r²SCAN+rVV10": 1.2, "optB88-vdW": 1.18, "RPBE": 2.06, "range": "0.90 eV, 64% of their mean size (0.04 eV without RPBE)", "signs": "agree"}, "clean": {"rev-vdW-DF2": 1.15, "r²SCAN+rVV10": 1.19, "optB88-vdW": 1.17, "RPBE": 1.98}}, "rise_from_the_clean_face_eV": {"rev-vdW-DF2": 0.02, "r²SCAN+rVV10": 0.01, "optB88-vdW": 0.01, "RPBE": 0.08, "range": "0.07 eV, of values near zero (0.01 eV without RPBE)", "signs": "too near zero to tell"}, "in_rev-vdW-DF2": {"bonded": "C to 2 Ru; O to 1 Ru", "bonded_on_the_clean_face": "C to 2 Ru; O to 1 Ru", "bonds_to_the_slab_Å": {"C1–Ru(s)": [2.06, 2.08], "O3–Ru(s)": [2.23]}, "own_bonds_Å": {"C1–H2": 1.1, "C1–O3": 1.5, "O3–H4": 0.98}, "bader_charge_e": -0.46, "bader_charges_e": {"C1": -0.03, "H2": 0.03, "O3": -1.01, "H4": 0.55}, "work_function_eV": {"the_layer_alone": 4.05, "with_it": 3.91}, "wavenumbers_cm-1": "174 186 316 384 515 562 626 722 1095 1195 2921 3491", "to_the_nearest_spectators_Å": ["O3–H(l) 2.77", "O3–H(l) 3.08"], "structure_Å": "C1 0.00 0.00 1.50; H2 -0.03 -0.67 2.38; O3 0.01 1.41 2.00; H4 -0.89 1.59 2.36; Ru(s) -1.39 -0.30 -0.02; Ru(s) 1.30 -0.28 -0.07; Ru(s) -0.03 2.09 -0.13; H(l) -0.11 4.15 2.42; H(l) 3.03 0.96 2.42"}, "notes": ["Some of the clean face's values are from a cell of another width."], "doubts": ["Some of these results are doubtful; see the notes after them."], "notes_on_the_results": {"doubts": ["In rev-vdW-DF2 2 of 4 starts of CHOH* didn't stay as they were. The lowest of those became COH* + H*, 0.90 eV below the given state, which may be short-lived.", "In rev-vdW-DF2 1 of 4 starts of CHOH* on the clean face didn't stay as they were. The lowest of those became COH* + H*, 0.90 eV below the given state, which may be short-lived."]}, "run_times": ["a search for a fragment's layers with the learned potential PET-MAD (226 atoms): 4,389 s on 16 vCPUs (AMD EPYC).", "anneals by molecular dynamics, and relaxations with a learned potential, and not DFT (128 atoms): 90 s on one shared H100.", "relaxations with a learned potential, and not DFT, 2 runs (128 to 132 atoms): 2 to 3 s each on one shared H100.", "rev-vdW-DF2 relaxation of a slab in our DFT code, 8 runs (128 to 132 atoms): 242 to 1,064 s each on 16 vCPUs (AMD EPYC, Intel Xeon).", "rev-vdW-DF2 single point on a slab in our DFT code, with a search for lower electronic states, 4 runs (128 to 132 atoms): 69 to 3,369 s each on 16 vCPUs (AMD EPYC, Intel Xeon).", "a search for a fragment's poses with the learned potential PET-MAD (104 atoms): 357 s on 16 vCPUs (Intel Xeon).", "a search for a fragment's poses among spectators with the learned potential PET-MAD (132 atoms): 428 s on 16 vCPUs (Intel Xeon).", "r²SCAN+rVV10 single point on a slab in our DFT code, with a search for lower electronic states, 2 runs (128 to 132 atoms): 436 to 467 s each on 16 vCPUs (Intel Xeon).", "optB88-vdW single point on a slab in our DFT code, with a search for lower electronic states, 2 runs (128 to 132 atoms): 102 to 107 s each on 16 vCPUs (AMD EPYC).", "RPBE single point on a slab in our DFT code, with a search for lower electronic states, 2 runs (128 to 132 atoms): 172 to 175 s each on 16 vCPUs (Intel Xeon).", "rev-vdW-DF2 force constants of an adsorbate by finite differences in our DFT code (132 atoms): 1,578 s on 16 vCPUs (Intel Xeon)."]}